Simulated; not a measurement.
{"material": "amorphous Si₇₂B₂₈ oxide", "family": "silicate glasses and oxynitrides", "design": {"base": "Si", "second": "B", "second_percent": 28, "third": null, "third_percent": 0, "fourth": null, "fourth_percent": 0, "nitrogen": 0}, "nominal_atomic_percent": {"B": 9.79, "O": 65.03, "Si": 25.17}, "method": "The learned potential PET-MAD-S 1.6 cooled 6 melts of about 102 atoms (starting temperature 4400 to 4500 K) at 120 K/ps, with its pressure corrected to DFT's, to 45% of their starting temperature, and then to 300 K in a few ps. r²SCAN+rVV10 then relaxed each glass's atoms and volume at 0 K. Springs kept the hot anions from pairing. So fast a quench leaves more disorder than a real glass has, and the composition may really crystallise or unmix. VASP then calculated the cells in r²SCAN+rVV10 at one k-point, without spin. A cell counts as relaxed if no force is over 0.15 eV/Å. A learned potential proposes how the ions follow a strain or a field, and directions in which it slides are pinned. That can leave one cell's modulus a fifth too high. The moduli are Voigt's averages, an upper bound. Neighbours are counted within 1.32 times the cation's usual distance to its three nearest anions, and their means are over the cations. The mean bond length averages each kind of bond's median. The formation energy is from the elements' crystals and molecules, whose runs had their own cutoff and k-meshes, with no correction. The electrons' responses are plain r²SCAN's. The spectrum is of independent electrons on a finer mesh, with the empty bands raised by HSE06's shift. Tauc's line is fitted where α is 30,000 to 200,000 per cm, and no gap is given where it ends well below the cells' lowest transitions. The index is at 633 nm, from ε∞ in a finite field, with that spectrum's dispersion.", "check_against_measurements": {"summary": "Against measurements on dense films and bulk glasses of oxides and oxynitrides, this method's mean error, and its root-mean-square error in a change, were: density 1% low and 5% (45 cases); Young's modulus 18% low and 21% (29 cases); index 1% high and 3% (34 cases); dielectric constant κ 3% low and 37% (76 cases); Tauc gap 13% low and 23% (31 cases, and 1 with no value). Over amorphous materials of all sorts, they were 1% high and 2% for 50 bond lengths, and 1% high and 13% for 53 coordination numbers. No formation energy or thermal conductivity was compared.", "properties": {"density": {"bar": "met", "least_change_taken_as_resolved": "12%"}, "Young's modulus": {"bar": "missed, with an error in a change of 21% (23% among films), against a bar of 11% and 64% for predicting no change", "least_change_taken_as_resolved": "26%"}, "refractive index": {"bar": "missed, with an error in a change of 4.1% among films, against a bar of 3.5% and 19% for predicting no change", "least_change_taken_as_resolved": "7%"}, "dielectric constant κ": {"bar": "missed, with an error in a change of 37% (45% among films), against a bar of 15% and 90% for predicting no change", "least_change_taken_as_resolved": "45%"}, "Tauc gap": {"bar": "missed, with an error in a change of 23%, against a bar of 9% and 39% for predicting no change", "least_change_taken_as_resolved": "26%"}, "mean bond length": {"bar": "missed, with an error in a change of 2.7% among films, against a bar of 2% and 22% for predicting no change", "least_change_taken_as_resolved": "4%"}, "mean coordination number": {"bar": "missed, with an error in a change of 13% (15% among films), against a bar of 10% and 69% for predicting no change", "least_change_taken_as_resolved": "17%"}}}, "density_g_per_cm3": {"mean": 2.117, "standard_error": 0.033, "cells": 6}, "youngs_modulus_gpa": {"mean": 51.808, "standard_error": 2.094, "cells": 6}, "refractive_index": {"mean": 1.469, "standard_error": 0.006, "cells": 4}, "static_dielectric_constant": {"mean": 3.754, "standard_error": 0.068, "cells": 4}, "tauc_gap_ev": {"mean": 8.072, "standard_error": 0.126, "cells": 4}, "mean_coordination": {"mean": 3.714, "standard_error": 0.004, "cells": 6}, "mean_bond_length_angstrom": {"mean": 1.562, "standard_error": 0.001, "cells": 6}, "formation_energy_ev_per_atom": {"mean": -2.855, "standard_error": 0.008, "cells": 6}, "reuss_lower_bound_on_youngs_modulus_gpa": 43.803, "neighbours": {"B": {"O": {"number": 2.983, "median_distance_angstrom": 1.366}}, "O": {"B": {"number": 0.452, "median_distance_angstrom": 1.366}, "Si": {"number": 1.545, "median_distance_angstrom": 1.619}}, "Si": {"O": {"number": 4.0, "median_distance_angstrom": 1.619}}}, "spectrum": {"note": "Near and below the gap it includes the defect states that so fast a quench leaves.", "photon_energy_ev": [7.1, 7.6, 8.1, 8.6, 9.1, 9.6, 10.1, 10.6, 11.1], "epsilon_2": [0.005, 0.011, 0.036, 0.113, 0.334, 0.733, 1.159, 1.378, 1.593]}, "notes_on_the_results": {"remarks": ["HSE06's highest filled and lowest empty levels at Γ, which may be a defect's, lie 7.51, 6.29, 7.06, 7.29 eV apart in the cells. It puts the six levels on each side of the gap 1.15 eV further apart, on average, than r²SCAN does.", "Tauc's line is fitted to the cells' mean r²SCAN spectrum of independent electrons, raised by that much, where α is 30,000 to 200,000 cm⁻¹. α first reaches 10,000 cm⁻¹ at 8.20 eV and 100,000 cm⁻¹ at 9.20 eV.", "The cells' own indices are 1.458, 1.475, 1.482, 1.462, and those cells' mean density is 2.161 g/cm³."]}, "run_times": ["melt and quench on the learned potential PET-MAD-S 1.6, 6 runs (100 to 103 atoms): 3,117 to 4,830 s each on 4 vCPUs (AMD EPYC, Intel Xeon).", "r²SCAN+rVV10 relaxation in VASP, 6 runs (100 to 103 atoms): 241 to 648 s each on 16 vCPUs (AMD EPYC, Intel Xeon).", "r²SCAN response to a field in VASP, 4 runs (100 to 103 atoms): 569 to 1,687 s each on 16 vCPUs (AMD EPYC, Intel Xeon).", "r²SCAN response to a field in VASP (again, by damped steps, as the Born charges had missed their sum rule), 3 runs (100 to 103 atoms): 1,011 to 1,129 s each on 16 vCPUs (Intel Xeon).", "r²SCAN+rVV10 force constants in VASP, 4 runs (100 to 103 atoms): 409 to 739 s each on 16 vCPUs (AMD EPYC, Intel Xeon).", "r²SCAN+rVV10 elastic constants in VASP, 6 runs (100 to 103 atoms): 703 to 1,034 s each on 16 vCPUs (AMD EPYC, Intel Xeon).", "HSE06 levels in VASP, 4 runs (100 to 103 atoms): 112 to 147 s each on 16 vCPUs (AMD EPYC, Intel Xeon).", "r²SCAN optical spectrum in VASP, 4 runs (100 to 103 atoms): 348 to 717 s each on 16 vCPUs (AMD EPYC, Intel Xeon)."]}